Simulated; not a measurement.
{"formula": "Ni6PtSb", "space_group": "Fm-3m", "property": "plasma frequency and Fermi velocity", "method": {"name": "r²SCAN", "program": "The DFT code and BoltzTraP2 26.3.1", "known_error": "In our tests on 28 metals, its plasma frequencies missed the measured ones by 13% in the median and were mostly too high, most of all in the magnets Fe and FeSn, at 1.7 and 2.6 times the measured."}, "notes": ["BoltzTraP2 interpolated the bands from 195 irreducible k-points. The sums over the Fermi surface are at 300 K, without spin–orbit coupling. The plasma frequency is Drude's, unscreened. All electrons are taken to have one mean free path λ, which isn't calculated. Correlations that make electrons heavier are left out.", "These are the figures of the magnetic order that is given, and can change much with that order.", "The remaining notes are on the crystal's structure and ground state.", "r²SCAN can give a metal moments that are too large, or that the real one lacks, and can choose the wrong order."], "structure": {"cell": {"a": 7.323}, "sites": [["Ni", "24d", 0, 0.25, 0.25], ["Pt", "4a", 0, 0, 0], ["Sb", "4b", 0.5, 0.5, 0.5]], "relaxed_in": "r²SCAN", "starting_structure": "a calculated one, made by putting other elements into a structure from the Materials Project or the Crystallography Open Database and relaxing it with the learned potential PET-OMat"}, "values": {"plasma_frequency_eV": 3.83, "rms_fermi_velocity_1e5_m_per_s": 2.99, "resistivity_times_mean_free_path_1e-16_ohm_m2": 11.5, "spin_polarisation_of_current_percent": 6}, "ground_state": {"method": "r²SCAN", "program": "dft", "energy_above_hull_meV_per_atom": 44, "magnetic_order": "ferromagnetic"}, "notes_on_the_results": {"notes": ["The mean plasma frequency is 2.79 eV for the majority spin and 2.62 eV for the minority spin, which add in squares. In these sums the two spins have 0.20 and 0.57 states per eV and atom, with root-mean-square velocities of 4.27 and 2.38 × 10⁵ m/s. With one relaxation time, the current's spin polarisation is 6%, in favour of the majority spin."]}, "run_times": {"this_property": ["r²SCAN single point with band energies, 2 runs (8 atoms, 1,024 k-points, spin-polarised): 21 s (bands at 35 k-points) and 29 s (bands at 84 k-points) on 4 vCPUs (AMD EPYC).", "r²SCAN single point with band energies, 3 runs (8 atoms, 1,024 k-points, spin-polarised): from 16 s (bands at 195 k-points) to 26 s (bands at 320 k-points) on 16 vCPUs (AMD EPYC), summing to 61 s.", "BoltzTraP2, band interpolation and Boltzmann transport, 3 runs (8 atoms, 16 bands): from 14 s (84 irreducible k-points) to 21 s (195 irreducible k-points) on 4 vCPUs (AMD EPYC), summing to 50 s.", "Together these used 23 vCPU-minutes."]}}